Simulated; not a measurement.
{"formula": "Mg2ScTi3S8", "space_group": "R-3m", "property": "altermagnetism and spin splitting", "method": {"name": "r²SCAN", "program": "dft", "known_error": "Its classing of a given order agreed with a second analysis for all 137 antiferromagnets in our tests, so it is as sure as the calculated order and structure."}, "notes": ["The remaining notes are on the crystal's structure and ground state.", "r²SCAN can give a metal moments that are too large, or that the real one lacks, and can choose the wrong order."], "caution": "The crystal's structure or ground state is in some doubt; see the notes after the results.", "structure": {"cell": {"a": 7.344, "c": 18.288}, "sites": [["Mg", "6c", 0, 0, 0.3728], ["Sc", "3a", 0, 0, 0], ["Ti", "9d", 0.5, 0, 0.5], ["S", "6c", 0, 0, 0.2402], ["S", "18h", 0.1568, 0.8432, 0.089]], "relaxed_in": "r²SCAN", "starting_structure": "a calculated one from the Materials Project"}, "values": {"is_altermagnet": false, "largest_spin_moment_within_a_sphere_μB": 0.79}, "ground_state": {"method": "r²SCAN", "program": "dft", "energy_above_hull_meV_per_atom": 56, "magnetic_order": "antiferromagnetic", "kind_of_order_is_decided_in_this_method": false}, "notes_on_the_results": {"notes": ["In the calculated order, spins are parallel out to 6.36 Å, and opposed in all of the Ti–Ti pairs at 6.45 Å and in none at 7.34 Å. The real crystal's pattern can be another.", "It isn't an altermagnet, since a translation takes one spin's atoms to the other's, which makes the two spins' bands the same at every k-point. None of the orders that were searched is one.", "The remaining notes are on the crystal's structure and ground state.", "The magnetic order is undecided, since the lowest states are too close to rank with confidence.", "The ground state's bands, in r²SCAN, touch or overlap only slightly, and that functional can close a real gap."]}}